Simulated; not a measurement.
{"formula": "Sc8ZnGa2", "space_group": "C2/m", "property": "plasma frequency and Fermi velocity", "method": {"name": "r²SCAN", "program": "The DFT code and BoltzTraP2 26.3.1", "known_error": "In our tests on 28 metals, its plasma frequencies missed the measured ones by 13% in the median and were mostly too high, most of all in the magnets Fe and FeSn, at 1.7 and 2.6 times the measured."}, "notes": ["BoltzTraP2 interpolated the bands from 338 irreducible k-points. The sums over the Fermi surface are at 300 K, without spin–orbit coupling. The plasma frequency is Drude's, unscreened. All electrons are taken to have one mean free path λ, which isn't calculated. Correlations that make electrons heavier are left out.", "These are the figures of the magnetic order that is given, and can change much with that order."], "caution": "The crystal's structure or ground state is in some doubt; see the notes after the results.", "structure": {"cell": {"a": 16.966, "b": 4.647, "c": 6.259, "beta": 105.46}, "sites": [["Sc", "4i", 0.0923, 0, 0.4639], ["Sc", "4i", 0.1591, 0, 0.9705], ["Sc", "4i", 0.2944, 0, 0.6926], ["Sc", "4i", 0.4766, 0, 0.2257], ["Zn", "2a", 0, 0, 0], ["Ga", "4i", 0.316, 0, 0.267]], "relaxed_in": "r²SCAN", "starting_structure": "a calculated one from the Alexandria database"}, "values": {"plasma_frequency_eV": 1.31, "rms_fermi_velocity_1e5_m_per_s": 1.48, "resistivity_times_mean_free_path_1e-16_ohm_m2": 46.0, "lowest_plasma_frequency_eV": 1.19, "highest_plasma_frequency_eV": 1.37, "resistivity_times_mean_free_path_along_best_axis_1e-16_ohm_m2": 41.7, "resistivity_times_mean_free_path_along_worst_axis_1e-16_ohm_m2": 56.1}, "ground_state": {"method": "r²SCAN", "program": "dft", "energy_above_hull_meV_per_atom": 68, "magnetic_order": "antiferromagnetic"}, "notes_on_the_results": {"notes": ["The plasma frequency is 1.19 eV at 9° from a and 1.37 across that direction, with a root mean square of 1.31. On their own k-mesh, these sums have 0.65 states per eV and atom at the Fermi level.", "The resistivity times λ is 41.7 × 10⁻¹⁶ Ω m² at 10° from the normal to the ab plane, 42.7 along b and 56.1 at 10° from a, with a harmonic mean of 46.0.", "The remaining notes are on the crystal's structure and ground state.", "DFT often gives a metal weak moments that the real one lacks, so this one's may not be real."]}, "run_times": {"this_property": ["r²SCAN single point with band energies, 5 runs (22 atoms, 192 k-points, spin-polarised): from 71 s (bands at 52 k-points) to 5.1 min (bands at 320 k-points) on 16 vCPUs (AMD EPYC), summing to 15 min.", "BoltzTraP2, band interpolation and Boltzmann transport, 3 runs (22 atoms): from 4 s (26 bands, 52 irreducible k-points) to 6 s (26 bands, 338 irreducible k-points) on 4 vCPUs (AMD EPYC), summing to 15 s.", "Together these used 4.0 vCPU-hours."]}}